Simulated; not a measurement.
{"formula": "Ag4Se2F", "space_group": "Cmcm", "property": "relaxed structure and formation energy", "method": {"name": "r²SCAN", "program": "dft", "known_error": "On compounds other than oxides and halides in our tests, it missed measured formation enthalpies by 0.06 eV per atom and volumes by 1.6% on average. Its competing phases and elements may have used any of our builds. Put on one zero, their energies agreed within 0.13 meV per atom in nine of ten, but about one magnetic run in fifty ended in another state."}, "notes": ["The hull is built from a list of measured and predicted phases of these elements, in the same method. Most of those were relaxed by a learned potential and then loosely by DFT, which in a few left the potential's cell as it was.", "In our tests the cohesive energies of 22 transition metals missed by 0.4 eV per atom on average, and a compound carries its elements' errors in proportion.", "The states at the Fermi level are averaged over about 0.1 eV.", "A label such as Ag1 counts that element's sites, in the structure's order.", "The formation energy is relative to fcc Ag, trigonal Se and F₂ molecules.", "Our list of phases has no other structure of this formula, so none was compared."], "structure": {"cell": {"a": 3.723, "b": 8.837, "c": 16.281}, "sites": [["Ag", "4a", 0, 0, 0], ["Ag", "4c", 0, 0.3906, 0.25], ["Ag", "8f", 0, 0.3336, 0.6467], ["Se", "8f", 0, 0.3728, 0.0916], ["F", "4c", 0, 0.1013, 0.25]], "relaxed_in": "r²SCAN", "before_relaxation": {"source": "a calculated one from the Alexandria database", "space_group": "Cmcm", "cell": {"a": 3.77, "b": 8.938, "c": 16.661}, "sites": [["Ag", "4a", 0, 0, 0], ["Ag", "4c", 0, 0.4013, 0.25], ["Ag", "8f", 0, 0.325, 0.644], ["Se", "8f", 0, 0.3824, 0.0934], ["F", "4c", 0, 0.1133, 0.25]]}}, "values": {"formation_energy_eV_per_atom": -0.406, "energy_above_hull_meV_per_atom": 35, "cohesive_energy_eV_per_atom": 2.89, "band_gap_eV": 0.0, "states_at_fermi_level_per_eV_per_atom": 0.22, "unenhanced_sommerfeld_coefficient_mJ_per_K2_per_mol_of_atoms": 0.52, "density_g_per_cm3": 7.54, "volume_Å3_per_atom": 19.13, "magnetic_order": "none", "dimensions_of_bonding": 3, "is_polar": false, "nearest_neighbours_Å": {"Ag–F": 2.56, "Ag–Se": 2.58}, "neighbours": {"Ag1": "4 Se at 2.64 Å and 4 Ag at 3.37 Å [AgSe₄ square]", "Ag2": "3 F (1 at 2.56 and 2 at 2.63 Å), 2 Se at 2.58 Å and 6 Ag (2 at 2.96 and 4 at 3.20 Å)", "Ag3": "2 F at 2.57 Å, 3 Se (1 at 2.75 and 2 at 2.76 Å) and 6 Ag at 2.96 to 3.37 Å", "Se": "6 Ag at 2.58 to 2.76 Å", "F": "7 Ag (1 at 2.56, 4 at 2.57 and 2 at 2.63 Å)"}, "lowest_mixture_of_other_formulas": [{"formula": "Ag3SeF", "space_group": "P2_1/c", "share_of_atoms": 0.714, "formation_energy_eV_per_atom": -0.573, "structure_is_from": "OQMD"}, {"formula": "AgSe2", "space_group": "Pnnm", "share_of_atoms": 0.143, "formation_energy_eV_per_atom": -0.088, "structure_is_by_analogy": true}, {"formula": "Ag2Se", "space_group": "P2_12_12_1", "share_of_atoms": 0.143, "formation_energy_eV_per_atom": -0.132, "structure_is_from": "the Materials Project"}], "energy_above_that_mixture_meV_per_atom": 35}, "notes_on_the_results": {"notes": ["DFT reaches this structure both by itself and after a learned potential has taken the relaxation's first steps. No distortion of lower symmetry was looked for, except any that an order of spins or orbitals brings, so the crystal may be unstable against one.", "Through its 4 Se, Ag1 shares edges with 4 Ag, and corners with 12 Ag (Ag–Se–Ag 77 to 161°). Through its 2 Se and 3 F, Ag2 shares faces with 2 Ag, edges with 4 Ag, and corners with 14 Ag (Ag–F/Se–Ag 90 to 135°). Through its 3 Se and 2 F, Ag3 shares a face with 1 Ag, edges with 6 Ag, and corners with 12 Ag (Ag–Se/F–Ag 77 to 161°).", "No lower state came from starting with parallel or opposed spins.", "Its electrons could fill whole bands, but these overlap the next by at least 1.85 eV."]}, "run_times": {"relaxation_and_ground_state": ["The learned potential PET-MAD, first guess at the structure, which DFT may not use (14 atoms): 12 s on 4 vCPUs (Intel Xeon).", "r²SCAN single point, 4 runs (14 atoms): from 17 s to 28 s (both of those: 160 k-points, light settings) on 4 vCPUs (Intel Xeon), summing to 90 s.", "r²SCAN single point, 8 runs (spin-polarised, light settings): from 15 s (14 atoms, 160 k-points) to 49 s (28 atoms, 80 k-points) on 16 vCPUs (Intel Xeon), summing to 3.8 min.", "r²SCAN relaxation, 2 runs (14 atoms): 19 s (320 k-points, 4 steps) and 32 s (160 k-points, 10 steps) on 16 vCPUs (Intel Xeon).", "r²SCAN relaxation, 2 runs (14 atoms, 54 k-points, 5 steps): 31 to 33 s each on 4 vCPUs (Intel Xeon).", "r²SCAN single point with band energies (14 atoms, 192 k-points, bands at 170 k-points): 26 s on 16 vCPUs (Intel Xeon).", "Together these used 92 vCPU-minutes."]}}